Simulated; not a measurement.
{"formula": "MnSb2N4H8S4", "space_group": "C2/c", "property": "orbital make-up of the electronic states", "method": {"name": "r²SCAN+rVV10, with Löwdin's projections of the states", "program": "our DFT code", "known_error": "In our tests on 61 crystals, our DFT code and VASP agreed within 0.05 eV on a centre and 1 point on a share nine times in ten, but another choice of orbitals often changes a share by 10 to 60% of itself, and typically moves a centre by 0.1 eV, or by 0.3 for an early metal's d and 0.7 for a metal's p."}, "notes": ["Our DFT code projects the states on free atoms' orbitals, made orthogonal by Löwdin's method, and our own script averages over energy, so counts and shares are approximate.", "A shell's centre is the mean energy of the middle 80% of its filled states, over all its element's atoms, and its marks are the means around their 10% and 90% points. Its count includes its share of the bonds, so a formally empty shell has one too.", "What a shell has below the lowest energy that is counted, as in the 2s bands of N, O and F, is left out, so its count can be short.", "Energies are from the valence-band top, and states are counted down to −12 eV, or −17 for Sb 5s. A shell may have gaps between its marks, so its centre is a mean and needn't be a level. Weight in a distant band can pull a mark far out, and the centre too.", "The shares of the highest filled and the lowest empty state are means over any states that are degenerate with them. Those within 0.3 eV can differ, since a flatter band nearby can outweigh that state.", "The rest of the states lies in shells that aren't named, such as most elements' outer s, or in no orbital, as between the atoms. Most metals' empty p shells aren't projected on, so their neighbours' counts and shares take in part of that weight.", "These states are calculated without spin–orbit coupling, which would split Sb 5p.", "The remaining notes are on the crystal's structure and ground state.", "Without a U, the gap in r²SCAN+rVV10 of a compound with moments on an open d shell can be several times too narrow.", "r²SCAN+rVV10 can choose the wrong magnetic order, or give one to a crystal that really has none."], "structure": {"cell": {"a": 19.521, "b": 4.354, "c": 11.715, "beta": 92.6}, "sites": [["Mn", "4a", 0, 0, 0], ["Sb", "8f", 0.1973, 0.1344, 0.1397], ["N", "8f", 0.0352, 0.3629, 0.3789], ["N", "8f", 0.0682, 0.3669, 0.9269], ["H", "8f", -0.009, 0.4367, 0.3377], ["H", "8f", 0.0658, 0.2674, 0.3195], ["H", "8f", 0.0975, 0.2732, 0.8653], ["H", "8f", 0.1008, 0.4482, 0.9906], ["S", "8f", 0.0947, 0.1707, 0.6538], ["S", "8f", 0.2055, 0.2512, 0.3458]], "relaxed_in": "r²SCAN+rVV10", "starting_structure": "a measured one from the Crystallography Open Database"}, "values": {"filled_shells": {"Mn 3d": {"electrons_per_atom": 5.2, "centre_eV": -2.28, "lower_mark_eV": -4.2, "upper_mark_eV": -0.1}, "Sb 5s": {"electrons_per_atom": 1.8, "centre_eV": -8.76, "lower_mark_eV": -14.1, "upper_mark_eV": -1.9}, "Sb 5p": {"electrons_per_atom": 2.1, "centre_eV": -3.61, "lower_mark_eV": -5.2, "upper_mark_eV": -1.5}, "N 2p": {"electrons_per_atom": 3.8, "centre_eV": -6.83, "lower_mark_eV": -9.6, "upper_mark_eV": -3.2}, "H 1s": {"electrons_per_atom": 0.4, "centre_eV": -8.03, "lower_mark_eV": -9.7, "upper_mark_eV": -3.6}, "S 3p": {"electrons_per_atom": 4.7, "centre_eV": -2.6, "lower_mark_eV": -5.4, "upper_mark_eV": -1.1}}, "shares_within_0.3_eV_of_the_valence_band_top_percent": {"Mn 3d": 46, "S 3p": 24, "N 2p": 20, "H 1s": 2, "Sb 5p": 1, "Sb 5s": 1, "the rest": 6}, "shares_within_0.3_eV_of_the_conduction_band_bottom_percent": {"Sb 5p": 59, "S 3p": 21, "Sb 5s": 6, "Mn 3d": 1, "H 1s": 1, "the rest": 13}, "shares_of_the_highest_filled_state_percent": {"Mn 3d": 50, "N 2p": 31, "S 3p": 10, "H 1s": 1, "Sb 5s": 1, "the rest": 6}, "shares_of_the_lowest_empty_state_percent": {"Sb 5p": 61, "S 3p": 18, "Sb 5s": 5, "Mn 3d": 2, "H 1s": 1, "N 2p": 1, "the rest": 13}}, "ground_state": {"method": "r²SCAN+rVV10", "program": "our DFT code", "energy_above_hull_meV_per_atom": 109, "magnetic_order": "antiferromagnetic"}, "run_times": {"this_property": ["Our DFT code, r²SCAN+rVV10 single point with density of states (38 atoms, 108 k-points, 845-point k-mesh for the density of states, spin-polarised): 5.9 min on 16 vCPUs (AMD EPYC)."]}}